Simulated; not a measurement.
{"material": "amorphous SiO₂/largely crystalline HfO₂ with an oxide layer of 50% Nd and 50% Sc", "family": "dipole layers between amorphous silica and largely crystalline hafnia", "design": {"dopant": "Sc", "codopant": "Nd", "share": 50}, "added_cations_1e14_per_cm2": {"Nd": 3.63, "Sc": 3.63}, "method": "Learned potentials made this structure. NEP89 quenched the two films, and PET-MAD relaxed them, and then, with every mass set to 25 u, melted the middle of the stack at 5000 K, held it at 3200 K for 4.5 ps, cooled it to 1400 K in 9 ps and then to 100 K, and relaxed it. r²SCAN in our DFT code at 500 eV (PAW, Γ point, dipole correction) then relaxed it for up to 12 steps, towards 0.12 eV/Å. Atoms tagged 0 stayed where the potentials put them, and those tagged 2 moved as one body. The undoped stacks' and crystalline oxides' values were calculated beforehand in our DFT code, with the same PAW files. A threshold shift is the vacuum step of a blank, which is the same stack with a layer of HfO₂, less this stack's. The learned potential is poor for open 4f shells, so it melted La in place of Nd, and only the DFT relaxation tells the two apart. There Nd is trivalent, with its 4f electrons held in the core, so their levels are left out of the gap.", "check_against_measurements": "This method missed its check: for six elements, differences between mean shifts were 0.32 V off, where 0.25 was allowed and predicting no change gives 0.44. That supports a large change's direction, and not its size. The other quantities are unchecked. No measured shift was compared for Nd. Measured with Sc alone, in other stacks: −0.05 V for a whole film of its oxide, with fixed charge taken out (Adachi et al., ECS Transactions 11(4), 157, 2007).", "limits": "There is no silicon channel, gate metal or fixed charge, and the layer was put at the interface by hand. The potentials have no explicit long-range electrostatics. PET-MAD's energies favour large dipoles more than r²SCAN's do, so it probably exaggerates differences between layers. The slab's free faces can set its gap. The melt's height is fixed by an assumed volume for each oxide, which the added thickness mostly repeats.", "note": "This is one small glass. Its step scatters from glass to glass by 0.6 to 1.2 V, depending on the layer, so only the mean of many is a prediction. A state's shares are as our DFT code divides it among the atoms, and another division would give other shares.", "caution": "Some of these results are doubtful; see the notes after them.", "zero_of_the_shifts": "The blank only adds HfO₂ to HfO₂, which should shift nothing, yet its vacuum step lies 0.26 ± 0.05 V from that of the stack with no layer, for an unknown cause. So the zero of these shifts is unsure by about that much, and those from the blank were mostly more negative than the measured ones.", "threshold_shift_of_all_cells_V": {"mean": -0.433, "standard_error": 0.063, "cells": 128, "mean_from_the_stack_with_no_layer": -0.168}, "r2SCAN": {"vacuum_step_hafnia_less_silica_eV": -2.021, "slab_gap_eV": 3.911, "highest_filled_state_shares": {"Si": 0.04, "O": 0.95, "Hf": 0.0, "Nd": 0.01, "Sc": 0.0}, "lowest_empty_state_shares": {"Si": 0.0, "O": 0.4, "Hf": 0.49, "Nd": 0.01, "Sc": 0.1}, "threshold_shift_V": 0.513, "largest_force_left_eV_per_angstrom": 0.731, "dopants": {"Nd": {"effective_coordination_number": 5.42, "oxygen_bond_angstrom": 2.385, "share_of_its_oxygens_on_Si": 0.63, "share_of_its_oxygens_on_Hf": 0.26}, "Sc": {"effective_coordination_number": 4.63, "oxygen_bond_angstrom": 2.074, "share_of_its_oxygens_on_Si": 0.35, "share_of_its_oxygens_on_Hf": 0.59}}, "Si_O_Si_bridges": 42, "oxygens_on_one_Si": 12, "O_O_bonds": 0}, "structure_from_the_learned_potentials": {"cell_angstrom": [10.5, 10.5, 29.0], "elements": "Si O O O O O O Si O Si O O Si O Si Si O O O O O O O Si O Si Si Si O Si O O Si O Si O O O Si Si O O O O O O Si Si O O O O O O Si Si O O O O O Si Si O O O O Si O Si O Si O Hf Hf O Hf Hf Hf O O Hf Hf O O Hf Hf O Hf O O O O O O O Hf O Hf Hf O O O Hf O O O O O O Hf O O Hf O O O Hf O O O Hf O O O Hf O Hf O O O O O O O Hf Hf O Hf Hf O O O O Nd Sc Nd Nd Sc O O O Sc O O O O Nd O O O O Sc O", "tags": "00010101010100010110011010101001110000010110100111100011001011001011111012222121222122121121212221111221221122111111122222211221112121211221211111111111111111111111", "positions_angstrom": [[4.192, 7.309, 6.226], [10.113, 2.678, 6.902], [5.676, 0.878, 5.104], [6.027, 2.99, 13.752], [7.445, 2.252, 6.609], [4.151, 5.077, 12.251], [2.158, 2.069, 6.38], [3.755, 6.172, 13.397], [2.629, 6.923, 5.998], [1.568, 0.922, 12.33], [1.363, 6.406, 8.326], [2.231, 5.48, 10.593], [7.486, 5.762, 8.56], [6.693, 7.176, 8.447], [5.198, 10.013, 5.923], [8.024, 0.366, 9.636], [8.448, 8.192, 6.359], [7.708, 5.231, 10.066], [8.274, 7.471, 11.291], [10.499, 6.681, 5.959], [5.989, 3.708, 5.236], [3.694, 3.404, 10.185], [2.194, 9.907, 12.15], [3.377, 1.341, 7.176], [0.794, 8.143, 13.44], [1.363, 6.176, 6.698], [8.962, 0.481, 12.657], [5.959, 2.256, 5.986], [2.381, 1.6, 13.586], [1.162, 3.162, 7.062], [6.44, 9.789, 6.944], [8.696, 5.24, 12.57], [1.116, 6.421, 9.933], [8.683, 0.213, 11.083], [8.837, 1.728, 7.206], [5.156, 6.067, 5.866], [8.263, 9.516, 8.762], [6.666, 4.734, 7.606], [5.213, 7.354, 9.064], [8.664, 5.436, 14.193], [4.788, 8.552, 5.32], [5.957, 10.098, 12.132], [4.732, 5.997, 9.854], [4.737, 2.256, 7.086], [8.281, 1.878, 13.101], [1.644, 3.34, 8.617], [6.424, 5.077, 6.012], [5.309, 10.274, 10.625], [6.417, 0.532, 9.712], [4.143, 0.798, 10.966], [0.052, 0.711, 12.813], [8.926, 6.031, 7.877], [8.643, 1.626, 8.814], [3.774, 10.405, 6.592], [7.484, 2.632, 14.315], [8.758, 5.966, 11.108], [4.245, 7.67, 7.823], [7.83, 5.786, 5.511], [5.167, 8.661, 10.102], [1.404, 4.589, 6.375], [3.156, 7.541, 12.635], [1.762, 8.333, 12.168], [8.938, 6.659, 6.366], [8.978, 0.225, 6.594], [7.43, 1.569, 15.536], [2.813, 1.052, 8.673], [1.313, 7.872, 10.675], [2.5, 2.347, 9.678], [1.635, 1.832, 10.967], [3.74, 4.96, 10.669], [5.077, 6.774, 14.124], [8.029, 9.513, 7.152], [2.265, 1.583, 17.969], [9.564, 1.434, 23.47], [4.316, 9.267, 22.369], [0.818, 7.828, 23.893], [6.065, 1.432, 23.47], [0.711, 2.966, 18.398], [9.564, 6.683, 23.468], [7.801, 9.53, 20.177], [2.566, 8.151, 22.076], [7.814, 9.27, 22.372], [2.566, 6.68, 23.466], [4.188, 6.694, 19.695], [0.812, 5.388, 23.835], [0.815, 4.017, 22.367], [9.55, 5.654, 19.707], [7.81, 5.39, 23.842], [2.481, 0.339, 19.696], [0.795, 9.496, 20.192], [7.816, 2.582, 23.896], [9.506, 1.794, 18.177], [6.066, 2.903, 22.08], [5.988, 9.584, 18.272], [7.816, 7.832, 23.896], [4.315, 7.828, 23.894], [7.814, 4.02, 22.37], [4.05, 2.005, 16.129], [7.856, 8.241, 18.551], [6.026, 0.456, 19.79], [7.781, 1.572, 20.03], [2.565, 2.9, 22.075], [4.313, 2.579, 23.894], [4.421, 8.277, 18.546], [7.81, 0.141, 23.844], [9.553, 0.181, 21.885], [6.242, 1.602, 17.992], [4.138, 7.611, 16.703], [0.818, 2.579, 23.894], [2.561, 0.176, 21.884], [2.642, 5.33, 19.815], [2.593, 9.242, 18.313], [4.326, 9.562, 20.251], [4.301, 2.744, 17.952], [1.058, 6.688, 19.591], [9.476, 7.057, 18.185], [8.202, 4.017, 14.822], [0.816, 9.267, 22.368], [9.564, 8.155, 22.081], [6.06, 0.18, 21.884], [0.812, 0.138, 23.837], [4.315, 4.018, 22.367], [2.562, 5.426, 21.883], [0.802, 1.53, 19.977], [6.006, 4.121, 18.182], [6.066, 6.68, 23.469], [6.059, 5.429, 21.882], [6.045, 5.533, 19.676], [1.177, 7.371, 16.566], [0.813, 4.223, 20.153], [4.316, 0.137, 23.84], [7.776, 6.727, 20.0], [6.066, 8.153, 22.081], [4.246, 1.516, 19.605], [9.553, 5.43, 21.883], [7.807, 2.955, 18.547], [9.574, 0.42, 19.754], [9.565, 2.904, 22.081], [2.565, 1.431, 23.467], [0.72, 8.253, 18.387], [4.315, 5.386, 23.839], [4.37, 4.257, 20.28], [7.77, 4.235, 20.172], [2.716, 4.206, 18.158], [6.723, 8.097, 12.698], [1.224, 5.338, 15.781], [4.722, 1.345, 13.22], [9.738, 8.458, 15.134], [2.053, 1.635, 15.772], [9.483, 4.294, 18.241], [5.363, 9.484, 15.153], [6.222, 7.003, 18.047], [6.006, 7.516, 15.869], [10.107, 5.844, 14.811], [9.614, 9.547, 18.226], [7.628, 8.777, 16.484], [2.675, 5.711, 14.507], [2.813, 8.663, 15.185], [1.363, 10.268, 15.69], [8.502, 9.694, 13.544], [7.759, 6.765, 14.601], [10.209, 5.821, 10.418], [6.516, 0.071, 16.379], [0.999, 3.344, 16.319]]}, "structure_after_r2SCAN": {"cell_angstrom": [10.5, 10.5, 29.0], "elements": "Si O O O O O O Si O Si O O Si O Si Si O O O O O O O Si O Si Si Si O Si O O Si O Si O O O Si Si O O O O O O Si Si O O O O O O Si Si O O O O O Si Si O O O O Si O Si O Si O Hf Hf O Hf Hf Hf O O Hf Hf O O Hf Hf O Hf O O O O O O O Hf O Hf Hf O O O Hf O O O O O O Hf O O Hf O O O Hf O O O Hf O O O Hf O Hf O O O O O O O Hf Hf O Hf Hf O O O O Nd Sc Nd Nd Sc O O O Sc O O O O Nd O O O O Sc O", "tags": "00010101010100010110011010101001110000010110100111100011001011001011111012222121222122121121212221111221221122111111122222211221112121211221211111111111111111111111", "positions_angstrom": [[4.192, 7.309, 6.226], [10.113, 2.678, 6.902], [5.676, 0.878, 5.104], [6.11, 2.794, 13.81], [7.445, 2.252, 6.609], [4.286, 4.954, 12.105], [2.158, 2.069, 6.38], [3.881, 6.122, 13.145], [2.629, 6.923, 5.998], [1.658, 0.772, 12.139], [1.363, 6.406, 8.326], [2.292, 5.354, 10.551], [7.486, 5.762, 8.56], [6.693, 7.176, 8.447], [5.198, 10.013, 5.923], [8.018, 0.371, 9.631], [8.448, 8.192, 6.359], [7.71, 5.114, 10.021], [8.451, 7.253, 11.196], [10.499, 6.681, 5.959], [5.989, 3.708, 5.236], [3.794, 3.334, 10.033], [2.1, 9.755, 11.781], [3.377, 1.341, 7.176], [0.927, 8.032, 13.35], [1.363, 6.176, 6.698], [9.071, 0.42, 12.639], [5.959, 2.256, 5.986], [2.513, 1.278, 13.436], [1.162, 3.162, 7.062], [6.44, 9.789, 6.944], [8.776, 4.97, 12.453], [1.118, 6.214, 9.89], [8.709, 0.241, 11.072], [8.837, 1.728, 7.206], [5.156, 6.067, 5.866], [8.263, 9.516, 8.762], [6.666, 4.734, 7.606], [5.213, 7.354, 9.064], [8.774, 5.302, 14.039], [4.788, 8.552, 5.32], [6.119, 10.032, 12.135], [4.764, 5.949, 9.761], [4.737, 2.256, 7.086], [8.419, 1.747, 13.282], [1.644, 3.34, 8.617], [6.424, 5.077, 6.012], [5.363, 10.22, 10.694], [6.408, 0.502, 9.727], [4.168, 0.668, 11.112], [0.156, 0.67, 12.728], [8.926, 6.031, 7.877], [8.643, 1.626, 8.814], [3.774, 10.405, 6.592], [7.561, 2.566, 14.389], [8.843, 5.735, 11.019], [4.245, 7.67, 7.823], [7.83, 5.786, 5.511], [5.221, 8.604, 10.153], [1.404, 4.589, 6.375], [3.213, 7.475, 12.425], [1.767, 8.203, 11.993], [8.938, 6.659, 6.366], [8.978, 0.225, 6.594], [7.588, 1.692, 15.787], [2.813, 1.052, 8.673], [1.19, 7.657, 10.616], [2.518, 2.357, 9.632], [1.678, 1.85, 10.923], [3.817, 4.87, 10.544], [5.223, 6.768, 13.786], [8.029, 9.513, 7.152], [2.291, 1.331, 17.634], [9.573, 1.046, 23.048], [4.326, 8.88, 21.947], [0.827, 7.441, 23.471], [6.074, 1.044, 23.048], [0.674, 2.644, 18.005], [9.573, 6.296, 23.047], [7.848, 9.162, 19.795], [2.575, 7.763, 21.654], [7.823, 8.882, 21.95], [2.575, 6.292, 23.044], [4.214, 6.332, 19.279], [0.821, 5.0, 23.414], [0.824, 3.629, 21.945], [9.538, 5.271, 19.293], [7.819, 5.002, 23.42], [2.484, 0.031, 19.313], [0.805, 9.142, 19.806], [7.825, 2.195, 23.474], [9.567, 1.429, 17.759], [6.075, 2.515, 21.659], [6.024, 9.255, 17.918], [7.826, 7.444, 23.475], [4.324, 7.441, 23.473], [7.823, 3.632, 21.948], [3.988, 1.791, 15.773], [7.898, 7.892, 18.2], [5.984, 0.135, 19.413], [7.783, 1.195, 19.497], [2.574, 2.512, 21.653], [4.322, 2.192, 23.473], [4.455, 7.952, 18.188], [7.82, -0.247, 23.423], [9.562, -0.207, 21.463], [6.072, 1.269, 17.663], [4.243, 7.399, 16.317], [0.827, 2.191, 23.472], [2.57, -0.212, 21.462], [2.655, 5.005, 19.395], [2.635, 8.933, 17.944], [4.346, 9.209, 19.866], [4.26, 2.46, 17.609], [1.065, 6.334, 19.249], [9.516, 6.716, 17.804], [8.236, 3.996, 14.814], [0.825, 8.879, 21.946], [9.573, 7.767, 21.659], [6.07, -0.208, 21.463], [0.821, -0.25, 23.415], [4.324, 3.63, 21.946], [2.571, 5.038, 21.461], [0.791, 1.174, 19.598], [6.009, 3.797, 17.722], [6.075, 6.293, 23.047], [6.068, 5.041, 21.461], [6.08, 5.14, 19.242], [1.313, 7.103, 16.278], [0.831, 3.859, 19.735], [4.325, -0.25, 23.418], [7.795, 6.36, 19.615], [6.075, 7.766, 21.659], [4.205, 1.186, 19.296], [9.562, 5.042, 21.462], [7.799, 2.558, 17.944], [9.576, 0.072, 19.333], [9.574, 2.517, 21.659], [2.574, 1.043, 23.046], [0.769, 7.911, 18.076], [4.324, 4.999, 23.417], [4.361, 3.864, 19.824], [7.77, 3.849, 19.706], [2.714, 4.021, 17.67], [6.972, 8.047, 12.552], [1.38, 5.106, 15.516], [4.83, 1.09, 13.363], [9.839, 8.288, 15.024], [1.984, 1.355, 15.459], [9.478, 3.948, 17.811], [5.333, 9.555, 14.901], [6.269, 6.669, 17.669], [6.106, 7.249, 15.585], [10.235, 5.699, 14.612], [9.656, 9.191, 17.803], [7.651, 8.532, 16.159], [2.84, 5.667, 14.293], [2.821, 8.441, 14.926], [1.267, 9.971, 15.501], [8.639, 9.569, 13.462], [7.887, 6.65, 14.362], [10.259, 5.508, 10.312], [6.629, -0.163, 16.142], [0.991, 3.07, 15.958]]}, "notes_on_the_results": {"known_limit": "Where our DFT code holds a lanthanide's 4f shell in the core, it uses pslibrary's PAW files with an added f projector. That projector was set by agreement with VASP, so a repeat in VASP isn't wholly independent. "}, "run_times": ["melt and quench of 2 cells with the learned potential PET-MAD, 64 runs (164 atoms): 2,202 to 6,378 s each on 4 vCPUs (AMD EPYC, Intel Xeon).", "r²SCAN relaxation in our DFT code, 128 runs (164 atoms): 132 to 704 s each on 16 vCPUs (AMD EPYC, Intel Xeon).", "HSE06 single point in our DFT code, 4 runs (164 atoms): 435 to 778 s each on 16 vCPUs (AMD EPYC)."]}